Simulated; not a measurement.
{"formula": "SrSi7N10", "space_group": "Pc", "property": "point defect", "of": {"defect": "Si vacancy", "site": ["Si", "2a", 0.8419, 0.395, 0.5913]}, "method": {"name": "r²SCAN supercell at one k-point, searched from several starting structures in PBEsol, corrected for its size, and set against HSE06's band edges", "program": "VASP 6.6.1, with our DFT code for the band edges and the permittivity, and pydefect 0.10.1 for the correction", "known_error": "This sort of defect wasn't checked systematically, but donors' levels deeper than 0.1 eV were 0.4 eV from measured ones on average, and anion vacancies' 0.6 eV, and localised holes were up to 0.8 eV too deep; formation energies were 0.5 eV off for Schottky and Frenkel pairs, nearly all in halides, and a like calculation of neutral oxygen vacancies was 0.8 eV off."}, "notes": ["At a charge of −2 or above, the vacancy's holes can bond the anions around it in many ways. So further starting structures brought those anions together, or moved one towards the empty site. The most promising new structures, if any, were also relaxed in r²SCAN, and count where it finds them clearly lower. A still lower one isn't ruled out.", "The remaining notes are on the crystal's structure and ground state.", "The gap in r²SCAN is typically 20 to 30% too narrow, by our tests."], "caution": "Some of these results are doubtful; see the notes after them.", "values": {"host_band_gap_eV": 5.32, "stable_charges": null, "transition_levels": [{"charges": "-2/-3", "above_valence_band_eV": null, "below_conduction_band_eV": null}, {"charges": "-3/-4", "above_valence_band_eV": 3.32, "below_conduction_band_eV": 2.0, "kind": "hole localised at the defect"}], "formation_energy_with_fermi_level_at_valence_band_top_eV": {"+1": 7.16, "-2": null, "-3": 13.84, "-4": 17.16}, "formation_energy_with_fermi_level_in_mid_gap_eV": 5.85, "growth_for_these_energies": {"favours_the_defect": "most", "chemical_potentials_from_elements_at_0_K_eV": {"Si": -1.62}, "in_equilibrium_with": ["the phases into which the crystal would decompose, in its place", "N₂ gas at 1000 K and 1 bar", "solid Si₃N₄ from the Materials Project"]}, "opposite_growth": {"chemical_potentials_from_elements_at_0_K_eV": {"Si": -0.12}, "in_equilibrium_with": ["the phases into which the crystal would decompose, in its place", "solid Si₃N₄ from the Materials Project", "solid Sr₂Si₅N₈ from the Materials Project", "solid SrSi₆N₈ from the Materials Project"], "adds_to_formation_energy_eV": 1.5}, "unpaired_electrons": {"-3": 1, "-4": 0}, "capture_of_a_carrier": {"charge_before": -3, "captures": "electron", "zero_phonon_line_eV": 2.0, "relaxation_energy_eV": 0.84, "mean_phonon_energy_meV": 74, "huang_rhys_factor": null, "classical_barrier_to_nonradiative_capture_eV": 0.4, "emission_peak_if_radiative_eV": 1.16, "emission_width_at_300_K_eV": 0.62}}, "structure": {"cell": {"a": 6.835, "b": 6.729, "c": 9.61, "beta": 106.11}, "sites": [["Sr", "2a", 0.005, 0.0507, 0.0054], ["Si", "2a", 0.1015, 0.3761, 0.3556], ["Si", "2a", 0.2852, 0.3654, 0.6721], ["Si", "2a", 0.4121, 0.0258, 0.3372], ["Si", "2a", 0.467, 0.3708, 0.9773], ["Si", "2a", 0.5972, 0.0267, 0.649], ["Si", "2a", 0.6548, 0.3805, 0.2811], ["Si", "2a", 0.8419, 0.395, 0.5913], ["N", "2a", 0.0635, 0.3821, 0.532], ["N", "2a", 0.2037, 0.156, 0.3335], ["N", "2a", 0.2471, 0.416, 0.8405], ["N", "2a", 0.3827, 0.1317, 0.6879], ["N", "2a", 0.4524, 0.4619, 0.1411], ["N", "2a", 0.5043, 0.1175, 0.9931], ["N", "2a", 0.6319, 0.1298, 0.3006], ["N", "2a", 0.6644, 0.4986, 0.4406], ["N", "2a", 0.7952, 0.1659, 0.6437], ["N", "2a", 0.872, 0.422, 0.2263]], "relaxed_in": "r²SCAN", "starting_structure": "a calculated one from the Materials Project"}, "ground_state": {"method": "r²SCAN", "program": "our DFT code", "energy_above_hull_meV_per_atom": 16, "magnetic_order": "none"}, "notes_on_the_results": {"notes": ["Charges from +4 to −4 were calculated, in a supercell of 72 atoms whose images lie 9.6 Å apart. There, at one mean-value k-point, away from Γ, VASP relaxed 61 defect structures with PBEsol, and then, with r²SCAN, the best at each charge that the defect held. A relaxation stops, often at its first step in the second functional, once it is predicted to gain under 4 meV more in the first or 8 meV in the second, and that gain is counted. One that runs out of steps may have up to 50 meV left. The size correction (after Kumagai and Oba) uses a static permittivity of 9 to 25 by axis. Of three sites it is on the one that is lowest at a charge of −4, by 0.19 and 0.80 eV in PBEsol. Its other charges were started only there, and on another site its levels may differ. Of the seven sites that Si has, only three were calculated.", "Aligned by the mean electrostatic potential, HSE06's valence-band top lies 0.64 eV below r²SCAN's, and its conduction-band bottom 0.11 eV above r²SCAN's, whose gap is 4.57 eV with the supercell's settings. Unless it is said below, a deep level stays put while those edges move, so its depth changes by that edge's shift.", "At the level (−3/−4) the hole is localised on a single N (one with 1 Si and 2 Sr neighbours). Its energy is taken from the orbital that it empties, in the distorted cell with that orbital filled, since r²SCAN would spread it out, and moves with the valence-band top from r²SCAN to HSE06.", "At a charge of −4, one Sr atom nearby moves 1.1 Å towards the site, and then has 3 N at 2.47 to 2.75 Å, while one other Sr atom moves 0.7 Å. At a charge of +1, with one unpaired electron and 50% of the atoms' spin on one Si, one N atom nearby moves 2.0 Å, into the empty site, and then has 3 N at 1.49 to 1.62 Å. At a charge of −3 the defect has the localised hole. 75% of its orbital is on one N. The N's bond to Si, of 1.61 Å, lengthens by 0.06 Å, and its 2 bonds to Sr, of 2.37 to 2.49 Å, lengthen by between 0.17 and 0.27 Å.", "At a charge of 0 it or the atoms near it can rearrange, but the best such structure that was found misses being stable by 0.17 eV where it comes nearest: one N atom nearby moves 2.0 Å, into the empty site, and then has 2 N at 1.30 to 1.36 Å.", "These energies put the crystal 16 meV per atom above its competing phases of other formulas, which is within the functional's error, so it is taken as level with them, which narrows the chemical potentials' range or fixes them.", "At a charge of −3 the defect can capture an electron from the conduction-band bottom, which frees 2.00 eV. The atoms then move, by 3.4 amu^½ Å in mass-weighted distance, and give 0.84 eV to phonons, so the emission peaks at 1.16 eV. Of that relaxation, 0.27 eV is the correction for the cell's size, mostly for the ions' polarisation beyond it. The motion and its forces are only those within the cell. By the forces that set off that motion, the phonons' mean energy is 74 meV, and so the Huang–Rhys factor is 11. That makes the band 0.59 eV wide at half its height in the cold, and 0.62 eV at 300 K. The two states' parabolas cross 0.40 eV up, which is the classical barrier to capture without light. Any error in HSE06's gap passes into these energies. Stiff modes rule the phonons' mean energy, and far softer ones the atoms' motion, so that Huang–Rhys factor can't be trusted. The electron is taken from its band's edge, though by this method it first traps itself in this crystal, by perhaps 0.70 eV, which would lower the zero-phonon line by as much. In our tests in GaN, this method's emission peaks were 0.15 to 0.9 eV too low.", "These further numbers aren't settled. States at a charge of +4, +3, +2, −1 and −2 aren't counted, since this method can't put a further, loosely held hole on the same footing as the trapped first one. If they are counted, then by r²SCAN's own states, at +4, +3, +2, +1, 0, −1, −2, −3 and −4, without the trapped one, (+4/+3) lies 0.60 eV above the valence-band top, (+3/+2) lies 0.91 eV above the valence-band top, (+2/+1) lies 1.39 eV above the valence-band top, the metastable (−1/−2) lies 1.62 eV above the valence-band top, (+1/−2) lies 1.71 eV above the valence-band top and (−2/−3) lies 1.71 eV above the valence-band top.", "The closed shell at a charge of 0 came out unstable beside a stable open one, from whose structure it wasn't started. So a lower form or spin of it may have been missed, and its energy and levels aren't settled. With the Fermi level at the valence-band top, N on Si's site and a distant vacancy of N together cost 1.1 eV less, so there this vacancy may turn into such a pair. By this method a hole also traps itself in the perfect crystal, by 0.60 eV, so no more than the rest of its depth binds it to the defect. Whether a charge more positive than −2 is stable isn't known, since that turns on an energy that this method can't give.", "These numbers aren't settled, and are only for information. The charges that came out stable are +1, −3 and −4. With the Fermi level at the valence-band top, the formation energy came out at 8.99 eV at a charge of 0 and 13.59 eV or less at −2. A bound isn't a run's energy, but that of the next charge with a weakly bound carrier added. Counted from the valence-band top, the runs put the level (+1/−3) at 1.67 eV.", "N₂ is taken as no richer than at 1000 K and 1 bar, and all else is at 0 K. With the Fermi level less than 1.03 eV below the conduction-band bottom its energy is below zero, so it would form until it had pushed the Fermi level back.", "The size correction reaches 3.6 eV, so the energy at a charge of −4 is less sure. At a charge of +1 it has in effect become N on Si's site beside a vacancy of N. No barrier to that change was calculated, so a plain vacancy may persist, with other levels. Only the nearest neighbours are listed, so longer bonds may be left out. HSE06 often makes so wide a gap too narrow, by a few tenths of an eV or, in the widest, by over 2 eV, so levels may lie further from one edge or both than is given, and one just inside the true gap may be missed. The edges' error also passes into the formation energies of charged states, and of those with a shallow or localised carrier."]}, "run_times": {"this_property": ["Our DFT code, r²SCAN single point (36 atoms, 24 k-points): 22 s on 4 vCPUs (AMD EPYC).", "Our DFT code, HSE06 single point with band energies (36 atoms, 12 k-points, bands at 1 k-point): 1.8 min on 16 vCPUs (AMD EPYC).", "Our DFT code, r²SCAN single point with band energies (36 atoms, 48 k-points, bands at 4 k-points): 13 s on 16 vCPUs (AMD EPYC).", "Our DFT code, r²SCAN DFPT Γ-point phonons, permittivity and Born charges with their ground state (36 atoms, 24 k-points, further k-points of its own for the field's response): 1.7 min on 16 vCPUs (AMD EPYC).", "pydefect, finite-size charge corrections, 61 runs: 2 to 6 s each on 4 vCPUs, summing to 3.2 min.", "Its runs, timed or not, include those on the perfect crystal, and any on an element, but not those behind its hull of competing phases."]}}